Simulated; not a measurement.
{"formula": "WP2", "space_group": "C2/m", "property": "Seebeck coefficient against doping and temperature", "of": {"carriers": "electrons"}, "method": {"name": "Boltzmann equation at a constant relaxation time, on r²SCAN's bands with spin–orbit coupling", "program": "The DFT code and BoltzTraP2 26.3.1", "known_error": "In our tests on six undoped semimetals at 300 K, it had the wrong sign in four, and missed the measured coefficients by 9 to 177 μV/K. In later tests with the DFT code on ScAs and WSi₂, whose bands overlap by over 1 eV, it had the right signs, and missed their small coefficients by up to 7 μV/K. Our only test on a doped crystal whose bands overlap by over 0.1 eV in r²SCAN was Cu₃SbSe₄, which is really a semiconductor, and there it missed measured coefficients by up to 340 μV/K."}, "notes": ["Each mass is that of one parabolic band with as many electrons and the same conductivity or Seebeck coefficient. Those are of the electrons alone, and count the undoped crystal's own among them.", "The values without an axis are for grains of all orientations side by side. In so low a symmetry the axes are the conductivity's principal ones, which are found anew at each doping and temperature.", "While one sign of carrier conducts, the coefficient depends on how the relaxation time changes with energy, and not on its length. The second set of values has scattering in proportion to the density of states, which in doped crystals missed measurements by more, nearly always falling short, and sometimes had the wrong sign. Among undoped semimetals it had the measured sign in CoSi, NbP, NbAs, TaAs and ScAs, but on r²SCAN's bands not in Fe₂VAl.", "Doping only moves the Fermi level in the static crystal's bands, which is crude at 10²¹ per cm³. Phonon drag and polarons are left out, and whether the crystal can be so doped or so heated isn't calculated.", "The remaining notes are on the crystal's structure and ground state.", "A real form can lie above another if it is made at high pressure or temperature. DFT can also misrank two forms, as r²SCAN puts rutile above anatase, and hcp Co above bcc."], "caution": "Some of these results are doubtful; see the notes after them.", "structure": {"cell": {"a": 8.483, "b": 3.19, "c": 7.476, "beta": 119.28}, "sites": [["W", "4i", 0.158, 0, 0.2067], ["P", "4i", 0.1385, 0, 0.5252], ["P", "4i", 0.4, 0, 0.0991]], "relaxed_in": "r²SCAN", "starting_structure": "a measured one from the Crystallography Open Database"}, "values": {"seebeck_coefficient_microvolt_per_K": null}, "ground_state": {"method": "r²SCAN", "program": "dft", "energy_above_hull_meV_per_atom": 36, "magnetic_order": "none"}, "notes_on_the_results": {"notes": ["The interpolation misses further points by about 14 meV, which is more than our check allows. So the figures are only a guide, and aren't counted as this crystal's values.", "The undoped crystal's own electrons and holes change the coefficient by 10 μV/K or more up to 10²¹ per cm³ at 300 K, up to 10²¹ at 600 K and up to 10²¹ at 900 K, and the second set's often at heavier doping and lower temperature too. Those values hang on the overlap, and on giving electrons and holes the same relaxation time. r²SCAN can close a real gap.", "The bands have an overlap of 0.73 eV, against an overlap of 0.78 eV without spin–orbit coupling. A narrow gap or an overlap can change much with the method, and these results with it.", "Within 0.3 eV of their bottom, the conduction bands have minima at a point near k = (1.02, 0.08, −0.08) (2 valleys) and at a point near k = (0.21, 0.19, 0.14) (4 valleys, 0.20 eV higher). Here k is in the reciprocal axes of the conventional cell. Valleys with a barrier of under 15 meV between them count as one.", "BoltzTraP2 interpolated the bands from 671 k-points that symmetry leaves distinct, and misses further points in and around the overlap by about 14 meV.", "If the real crystal has a gap, even HSE06 may leave it too narrow or closed, since the structure was relaxed without one, which can move the bonds that set it.", "The undoped values hang on the overlap, and the coefficient above all on the assumption that electrons and holes have the same relaxation time.", "The highest power factor is sought among the dopings of 10¹⁷ to 10²¹ per cm³ that give the coefficient the carriers' own sign, and leave the Fermi level within 0.5 eV of the overlap. At 300, 600 and 900 K it is still rising at one of those limits. At 300, 600 and 900 K its coefficient is under 100 μV/K in size, so the carriers' own conduction of heat would leave a poor thermoelectric.", "The remaining notes are on the crystal's structure and ground state.", "The crystal lies 36 meV per atom above another structure of this formula, one from our own calculations in space group P-6m2."]}, "run_times": {"this_property": ["r²SCAN+SOC single point with band energies, 3 runs (6 atoms, 675 k-points): from 16 s (bands at 305 k-points) to 18 s (bands at 272 k-points) on 16 vCPUs (AMD EPYC), summing to 51 s.", "BoltzTraP2, band interpolation and Boltzmann transport (6 atoms, 6 bands, 671 irreducible k-points): 11 s on 4 vCPUs (AMD EPYC).", "BoltzTraP2, band interpolation and search for valleys (6 atoms, 6 bands, 671 irreducible k-points): 7 s on 4 vCPUs (AMD EPYC).", "Together these used 15 vCPU-minutes."]}}